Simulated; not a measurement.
{"material": "amorphous SiO₂/largely crystalline HfO₂ with an oxide layer of 50% Nb and 50% Y", "family": "dipole layers between amorphous silica and largely crystalline hafnia", "design": {"dopant": "Nb", "codopant": "Y", "share": 50}, "added_cations_1e14_per_cm2": {"Nb": 3.63, "Y": 3.63}, "method": "Learned potentials made this structure. NEP89 quenched the two films, and PET-MAD relaxed them, and then, with every mass set to 25 u, melted the middle of the stack at 5000 K, held it at 3200 K for 4.5 ps, cooled it to 1400 K in 9 ps and then to 100 K, and relaxed it. r²SCAN at 500 eV (PAW, Γ point, dipole correction) then relaxed it for up to 12 steps, towards 0.12 eV/Å. Atoms tagged 0 stayed where the potentials put them, and those tagged 2 moved as one body. The undoped stacks' and crystalline oxides' values were calculated beforehand in the DFT code, with the same PAW files. A threshold shift is the vacuum step of a blank, which is the same stack with a layer of HfO₂, less this stack's.", "check_against_measurements": "This method missed its check: for six elements, differences between mean shifts were 0.32 V off, where 0.25 was allowed and predicting no change gives 0.44. That supports a large change's direction, and not its size. The other quantities are unchecked. No measured shift was compared for Nb. Measured with Y alone, in other stacks: −0.14 V for 0.1 nm of its oxide, and −0.22 V for 0.7 nm (Zheng et al., IEEE Transactions on Electron Devices, 2022).", "limits": "There is no silicon channel, gate metal or fixed charge, and the layer was put at the interface by hand. The potentials have no explicit long-range electrostatics. PET-MAD's energies favour large dipoles more than r²SCAN's do, so it probably exaggerates differences between layers. The slab's free faces can set its gap. The melt's height is fixed by an assumed volume for each oxide, which the added thickness mostly repeats.", "note": "This is one small glass. Its step scatters from glass to glass by 0.6 to 1.2 V, depending on the layer, so only the mean of many is a prediction. A state's shares are as the DFT code divides it among the atoms, and another division would give other shares.", "zero_of_the_shifts": "The blank only adds HfO₂ to HfO₂, which should shift nothing, yet its vacuum step lies 0.26 ± 0.05 V from that of the stack with no layer, for an unknown cause. So the zero of these shifts is unsure by about that much, and those from the blank were mostly more negative than the measured ones. This layer's mean shift is negative from the blank and positive from the stack with no layer, so the calculation doesn't show which way it moves a threshold.", "threshold_shift_of_all_cells_V": {"mean": -0.158, "standard_error": 0.061, "cells": 126, "mean_from_the_stack_with_no_layer": 0.104}, "left_out_of_the_mean_because": "the gap was under 0.2 eV", "r2SCAN": {"vacuum_step_hafnia_less_silica_eV": -3.123, "slab_gap_eV": 0.042, "highest_filled_state_shares": {"O": 0.94, "Si": 0.06, "Hf": 0.0, "Nb": 0.0, "Y": 0.0}, "lowest_empty_state_shares": {"O": 0.3, "Si": 0.0, "Hf": 0.01, "Nb": 0.67, "Y": 0.02}, "threshold_shift_V": 1.833, "largest_force_left_eV_per_angstrom": 0.089, "dopants": {"Nb": {"effective_coordination_number": 4.51, "oxygen_bond_angstrom": 1.919, "share_of_its_oxygens_on_Si": 0.24, "share_of_its_oxygens_on_Hf": 0.29}, "Y": {"effective_coordination_number": 5.38, "oxygen_bond_angstrom": 2.243, "share_of_its_oxygens_on_Si": 0.39, "share_of_its_oxygens_on_Hf": 0.48}}, "Si_O_Si_bridges": 42, "oxygens_on_one_Si": 12, "O_O_bonds": 0}, "structure_from_the_learned_potentials": {"cell_angstrom": [10.5, 10.5, 29.0], "elements": "O O O Si O Si Si Si Si O O O Si O O Si O O Si O Si O O Si O Si O Si O Si O O O O O Si O O Si O Si O O O O O O Si O O O O O O O Si O Si Si Si Si O Si O O O O O Si O O O O Hf O Hf Hf O O O O O O O O O Hf Hf O O O Hf O Hf O O O O Hf O Hf O O O Hf O Hf Hf O O O O Hf Hf Hf O Hf Hf O Hf O O O Hf Hf Hf O O O Hf O Hf O O O O O O O O Hf O O O O Nb Y Y Y O O Y O O O O O Nb O O O Nb O O O Nb O O", "tags": "101001111001011111000011000010001111110101010010000100011110101101010100221221221222211121211122222122112111212212211112111122121221112121111222111111111111111111111111", "positions_angstrom": [[1.046, 4.136, 10.192], [8.64, 5.703, 7.347], [1.988, 9.745, 8.909], [5.654, 4.928, 6.538], [6.681, 10.021, 8.647], [5.359, 0.382, 8.49], [9.036, 0.706, 13.532], [2.6, 9.072, 11.441], [1.874, 4.987, 9.068], [6.353, 4.644, 7.984], [8.553, 8.902, 7.229], [0.721, 2.549, 12.114], [1.719, 0.686, 8.328], [9.64, 0.049, 12.198], [6.525, 4.943, 16.287], [9.905, 9.334, 11.15], [4.382, 9.654, 8.021], [0.988, 9.008, 11.243], [2.967, 1.622, 5.759], [2.766, 3.223, 5.448], [8.082, 9.222, 8.727], [2.188, 3.916, 7.817], [7.587, 7.852, 9.485], [1.539, 2.692, 10.753], [8.873, 7.211, 5.2], [7.969, 4.474, 8.194], [9.904, 9.843, 5.188], [2.728, 4.519, 6.402], [8.605, 4.57, 12.694], [0.227, 0.651, 5.729], [0.451, 7.987, 6.57], [4.494, 1.259, 5.266], [6.268, 3.436, 14.121], [9.297, 9.786, 9.688], [8.356, 4.455, 9.78], [3.236, 8.745, 8.711], [1.303, 1.586, 9.593], [7.1, 6.122, 11.387], [8.563, 2.838, 5.806], [3.144, 2.623, 11.103], [8.208, 5.837, 5.777], [4.846, 0.986, 9.901], [2.876, 1.287, 7.353], [5.135, 1.586, 12.498], [8.455, 3.114, 7.42], [5.592, 3.574, 5.672], [3.486, 8.366, 10.282], [9.53, 8.482, 6.016], [0.432, 0.506, 7.345], [6.58, 5.996, 5.729], [1.726, 0.815, 5.067], [3.173, 5.6, 9.719], [4.114, 5.325, 6.663], [0.811, 6.047, 8.356], [7.326, 1.817, 5.391], [7.545, 7.662, 11.089], [3.138, 0.07, 11.714], [4.076, 1.32, 11.28], [5.083, 10.431, 16.51], [1.43, 6.865, 7.104], [6.441, 2.483, 12.788], [1.761, 5.754, 5.953], [7.724, 4.642, 11.27], [6.68, 3.417, 11.488], [8.563, 4.352, 5.121], [2.85, 8.278, 12.871], [5.712, 1.647, 7.505], [6.627, 8.613, 11.995], [5.797, 2.002, 5.934], [3.827, 1.025, 16.448], [2.737, 7.598, 7.734], [9.898, 2.016, 5.425], [8.192, 2.993, 22.119], [9.665, 9.992, 23.504], [9.002, 4.026, 15.315], [9.667, 2.992, 23.504], [1.828, 8.242, 22.401], [6.831, 8.196, 20.317], [0.461, 4.74, 23.872], [2.941, 6.492, 22.116], [8.924, 1.249, 16.648], [5.662, 6.494, 21.922], [8.52, 1.243, 23.933], [3.269, 4.742, 23.93], [8.19, 6.495, 22.12], [4.715, 9.516, 17.818], [5.352, 2.933, 19.82], [10.133, 10.188, 16.038], [0.46, 8.243, 23.875], [9.761, 9.344, 17.803], [5.661, 9.992, 21.923], [5.522, 9.916, 19.77], [6.746, 3.118, 18.279], [0.246, 6.48, 19.807], [0.415, 2.991, 21.916], [5.709, 1.242, 23.879], [2.943, 2.992, 22.116], [8.521, 8.244, 23.933], [4.415, 2.991, 23.506], [6.29, 1.009, 16.805], [7.078, 1.243, 22.408], [3.268, 1.243, 23.929], [4.243, 4.748, 20.092], [1.878, 10.024, 18.384], [7.08, 4.743, 22.406], [9.567, 8.278, 20.154], [5.45, 6.497, 19.841], [0.357, 9.949, 19.751], [0.412, 9.991, 21.917], [6.878, 6.592, 18.382], [0.413, 6.493, 21.917], [8.522, 4.745, 23.932], [8.222, 8.159, 18.734], [7.076, 8.244, 22.409], [1.83, 4.74, 22.401], [1.512, 1.328, 20.185], [2.812, 4.726, 18.656], [2.686, 1.366, 18.164], [9.492, 4.707, 20.108], [4.412, 9.992, 23.507], [1.619, 6.318, 18.283], [9.386, 3.344, 17.997], [3.885, 4.565, 15.665], [8.072, 4.87, 18.651], [1.829, 1.242, 22.4], [9.666, 6.493, 23.504], [1.541, 4.671, 20.26], [5.71, 4.741, 23.876], [9.532, 1.167, 19.554], [4.413, 6.491, 23.507], [5.664, 2.991, 21.922], [7.853, 1.339, 18.314], [1.54, 8.193, 20.205], [4.295, 6.204, 17.988], [3.268, 8.242, 23.928], [4.338, 8.197, 19.946], [0.46, 1.243, 23.872], [6.725, 1.319, 20.228], [8.236, 6.731, 14.645], [0.99, 1.121, 16.647], [0.117, 2.958, 19.817], [2.94, 9.992, 22.117], [8.189, 9.993, 22.12], [5.708, 8.242, 23.882], [1.432, 3.102, 18.166], [1.97, 7.58, 14.354], [2.914, 8.132, 18.282], [0.182, 4.036, 13.439], [6.875, 8.514, 14.065], [0.795, 8.798, 15.097], [9.352, 6.458, 18.274], [5.377, 2.924, 16.241], [1.151, 6.08, 13.826], [1.073, 3.696, 15.445], [6.795, 4.75, 20.252], [5.402, 9.528, 15.249], [9.103, 7.979, 11.602], [4.748, 6.081, 15.978], [10.091, 1.572, 14.45], [4.039, 3.142, 18.106], [5.668, 6.578, 14.461], [10.416, 2.706, 16.381], [7.695, 1.512, 13.135], [8.669, 9.936, 14.557], [7.22, 9.928, 18.552], [7.629, 5.041, 14.615], [3.201, 7.349, 15.822], [4.258, 1.105, 19.569]]}, "structure_after_r2SCAN": {"cell_angstrom": [10.5, 10.5, 29.0], "elements": "O O O Si O Si Si Si Si O O O Si O O Si O O Si O Si O O Si O Si O Si O Si O O O O O Si O O Si O Si O O O O O O Si O O O O O O O Si O Si Si Si Si O Si O O O O O Si O O O O Hf O Hf Hf O O O O O O O O O Hf Hf O O O Hf O Hf O O O O Hf O Hf O O O Hf O Hf Hf O O O O Hf Hf Hf O Hf Hf O Hf O O O Hf Hf Hf O O O Hf O Hf O O O O O O O O Hf O O O O Nb Y Y Y O O Y O O O O O Nb O O O Nb O O O Nb O O", "tags": "101001111001011111000011000010001111110101010010000100011110101101010100221221221222211121211122222122112111212212211112111122121221112121111222111111111111111111111111", "positions_angstrom": [[1.009, 4.106, 10.201], [8.64, 5.703, 7.347], [2.073, 9.769, 8.934], [5.654, 4.928, 6.538], [6.681, 10.021, 8.647], [5.346, 0.356, 8.429], [8.921, 0.439, 13.325], [2.629, 8.932, 11.311], [1.887, 4.994, 9.096], [6.353, 4.644, 7.984], [8.553, 8.902, 7.229], [0.63, 2.439, 12.068], [1.719, 0.686, 8.328], [9.762, -0.206, 12.138], [6.345, 4.516, 16.191], [9.956, 9.101, 11.062], [4.418, 9.63, 7.88], [1.022, 8.704, 11.128], [2.967, 1.622, 5.759], [2.766, 3.223, 5.448], [8.082, 9.222, 8.727], [2.188, 3.916, 7.817], [7.561, 7.806, 9.388], [1.486, 2.656, 10.728], [8.873, 7.211, 5.2], [7.969, 4.474, 8.194], [9.904, 9.843, 5.188], [2.728, 4.519, 6.402], [8.437, 4.454, 12.625], [0.227, 0.651, 5.729], [0.451, 7.987, 6.57], [4.494, 1.259, 5.266], [6.231, 3.103, 14.001], [9.328, 9.69, 9.672], [8.339, 4.402, 9.779], [3.299, 8.749, 8.639], [1.245, 1.56, 9.577], [6.988, 6.047, 11.306], [8.563, 2.838, 5.806], [3.077, 2.535, 11.12], [8.208, 5.837, 5.777], [4.732, 0.902, 9.823], [2.876, 1.287, 7.353], [5.067, 1.373, 12.399], [8.455, 3.114, 7.42], [5.592, 3.574, 5.672], [3.632, 8.358, 10.188], [9.53, 8.482, 6.016], [0.432, 0.506, 7.345], [6.58, 5.996, 5.729], [1.726, 0.815, 5.067], [3.113, 5.616, 9.812], [4.114, 5.325, 6.663], [0.811, 6.047, 8.356], [7.326, 1.817, 5.391], [7.514, 7.556, 10.966], [3.001, -0.031, 11.646], [3.963, 1.196, 11.204], [4.811, 9.981, 16.233], [1.43, 6.865, 7.104], [6.384, 2.266, 12.603], [1.761, 5.754, 5.953], [7.579, 4.552, 11.193], [6.544, 3.314, 11.375], [8.563, 4.352, 5.121], [2.928, 8.13, 12.735], [5.712, 1.647, 7.505], [6.628, 8.539, 11.87], [5.797, 2.002, 5.934], [3.572, 0.576, 16.132], [2.737, 7.598, 7.734], [9.898, 2.016, 5.425], [7.876, 2.506, 21.823], [9.35, 9.505, 23.208], [8.833, 3.726, 15.19], [9.352, 2.505, 23.208], [1.513, 7.754, 22.105], [6.541, 7.722, 20.036], [0.146, 4.253, 23.576], [2.626, 6.004, 21.82], [8.701, 0.83, 16.434], [5.347, 6.006, 21.626], [8.205, 0.756, 23.636], [2.954, 4.255, 23.634], [7.874, 6.008, 21.824], [4.412, 9.08, 17.544], [5.072, 2.448, 19.518], [9.938, 9.812, 15.821], [0.145, 7.755, 23.578], [9.492, 8.905, 17.547], [5.346, 9.505, 21.627], [5.224, 9.439, 19.476], [6.498, 2.614, 18.009], [-0.045, 5.995, 19.505], [0.099, 2.504, 21.62], [5.394, 0.754, 23.583], [2.628, 2.505, 21.82], [8.205, 7.757, 23.637], [4.1, 2.504, 23.21], [6.026, 0.544, 16.53], [6.763, 0.756, 22.112], [2.952, 0.756, 23.633], [3.95, 4.253, 19.834], [1.599, 9.554, 18.08], [6.765, 4.256, 22.11], [9.28, 7.799, 19.886], [5.164, 6.021, 19.552], [0.08, 9.482, 19.451], [0.097, 9.504, 21.621], [6.59, 6.167, 18.099], [0.097, 6.005, 21.621], [8.206, 4.258, 23.636], [7.955, 7.694, 18.462], [6.761, 7.756, 22.113], [1.515, 4.253, 22.105], [1.222, 0.841, 19.9], [2.544, 4.253, 18.382], [2.416, 0.9, 17.832], [9.19, 4.242, 19.818], [4.097, 9.504, 23.211], [1.348, 5.84, 18.002], [9.162, 2.923, 17.724], [3.746, 4.166, 15.376], [7.775, 4.404, 18.321], [1.514, 0.755, 22.104], [9.35, 6.005, 23.208], [1.248, 4.203, 19.978], [5.394, 4.254, 23.58], [9.249, 0.701, 19.292], [4.098, 6.004, 23.21], [5.349, 2.504, 21.626], [7.585, 0.838, 18.03], [1.252, 7.719, 19.909], [4.028, 5.716, 17.744], [2.952, 7.755, 23.632], [4.047, 7.718, 19.655], [0.145, 0.756, 23.576], [6.429, 0.825, 19.955], [8.131, 6.479, 14.709], [0.777, 0.738, 16.395], [-0.167, 2.495, 19.516], [2.625, 9.505, 21.821], [7.874, 9.506, 21.824], [5.393, 7.755, 23.585], [1.2, 2.648, 17.918], [1.961, 7.4, 14.129], [2.637, 7.661, 17.979], [0.079, 4.006, 13.24], [6.757, 8.16, 13.891], [0.75, 8.556, 14.908], [9.072, 5.994, 17.985], [5.188, 2.487, 15.957], [1.126, 5.933, 13.568], [0.881, 3.434, 15.262], [6.503, 4.28, 19.938], [5.182, 9.04, 15.017], [9.084, 7.778, 11.492], [4.615, 5.648, 15.766], [9.899, 1.295, 14.315], [3.79, 2.679, 17.806], [5.635, 6.103, 14.274], [10.204, 2.365, 16.08], [7.668, 1.286, 12.784], [8.49, 9.656, 14.314], [6.922, 9.441, 18.264], [7.487, 4.802, 14.51], [3.116, 6.974, 15.608], [3.979, 0.637, 19.282]]}, "run_times": ["melt and quench of 2 cells with the learned potential PET-MAD, 64 runs (168 atoms): 2,430 to 6,181 s each on 4 vCPUs (AMD EPYC, Intel Xeon).", "r²SCAN relaxation, 128 runs (168 atoms): 105 to 1,023 s each on 16 vCPUs (AMD EPYC, Intel Xeon).", "HSE06 single point, 4 runs (168 atoms): 433 to 1,474 s each on 16 vCPUs (AMD EPYC, Intel Xeon)."]}